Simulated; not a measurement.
{"guest": "B", "face": "C54-TiSi₂(131)", "about": "B on the face and between the atoms under it. That bears on whether it gathers at the face of a growing film of TiSi2, or is buried in it. The face was cut from the crystal with a = 4.81, b = 8.27, c = 8.54 Å, with Si and Ti outermost.", "coverage": "1 B atom in the cell, or 1.4 on each nm²", "method": "Plane-wave PAW DFT in VASP 6.6.1, with its usual datasets at 450 eV. rev-vdW-DF2 made the structures, from the proposals of the learned potential PET-MAD. RPBE, BEEF-vdW and r²SCAN+rVV10 are single points on those, with all lengths scaled to each one's own lattice. The face is an ideal one, in a small cell with no other defect, and energies are electronic unless they say otherwise. The slab is Ti20Si40, 9.8 Å thick with its lowest 18 atoms held, in a cell of 0.74 nm² by 23.3 Å. Its k-mesh is 3×2 shifted for structures and 4×4 shifted for energies, which are extrapolated from a Gaussian smearing of 0.2 eV, and have a dipole correction. The slab's runs have no spin, and each state was tested for a magnet from one start in rev-vdW-DF2. Against rev-vdW-DF2's, lengths are +0.7% in RPBE, -0.1% in BEEF-vdW, -0.4% in r²SCAN+rVV10. A depth is measured from the surface that a ball of radius 4 Å traces as it rolls over the film's nuclei. An atom is on the face where that is negative, shallow down to 2.15 Å, and deep from there to 4.3 Å.", "search": "PET-MAD relaxed 224 starts of the atom, on the face and under it, and found 28 minima that leave the other atoms on their sites. DFT relaxed the lowest few of each zone, and also started in up to three shallow holes where PET-MAD has no minimum. A zone's state is the lowest that ended there. Any structure in which whole planes of the film had slid was set aside, even if lower, since these values are for the unfaulted film. PET-MAD then tried 46 bands between near minima, and 48 pushes of the atom. A top is the highest saddle that DFT converged on the lowest route that was found between two states, and was followed down on both sides. A route may begin at any site on the face whose depth is less than −0.8 Å, since moves along the face are taken to be easier. A lower state or route may exist, and a hop this near the face needn't have the bulk's barrier. Last, as a test, each buried state with a film atom over 0.6 Å off its clean site was shaken at random, by about 0.08 Å an atom, and relaxed again. One such shake can miss an unstable state.", "known_errors": ["Our check against measurements, mostly quoted ones, had only lone atoms in pure metals, with no halogen and only two on a lattice site. It added the interstitials' zero-point energies. For the deepest H's energy against the enthalpy of solution in the bulk, in 14 cases (H), rev-vdW-DF2 was off by a mean 0.11 eV (24% of their mean size), and by 21% in the changes between them, which met our mark. The first figure is 42% in RPBE, 52% in BEEF-vdW and 23% in r²SCAN+rVV10. For the face's state against the deepest, beside the enthalpy of segregation, in 15 cases (C, S, Si and H), rev-vdW-DF2 was off by a mean 0.29 eV (23% of their mean size), and by 56% in the changes between them, which missed our mark. The first figure is 25% in RPBE, 25% in BEEF-vdW and 30% in r²SCAN+rVV10. Those on a lattice site were off by 0.70 eV (50%) and 0.75 eV (79%), against measurements that we had marked beforehand as weak.", "For the barriers against measured ones, most of which are of diffusion in the bulk and were set beside the inner hop's, in 15 cases (C, H, N and O), rev-vdW-DF2 was off by a mean 0.24 eV (18% of their mean size), and by 34% in the changes between them, which missed our mark. The first figure is 17% in RPBE, 19% in BEEF-vdW and 19% in r²SCAN+rVV10.", "In random samples, the differences between a case's states and tops moved by a mean 0.01 eV (1% of their mean size) and at most 0.10 eV, in 174 cases, with two more k-points each way in rev-vdW-DF2. Lone atoms' formation energies then moved by a mean 0.01 eV (1% of their mean size) and at most 0.14 eV, in 171 cases. The Bader charges' grid wasn't tested.", "Our DFT code, a second code with its own datasets, differed on the energies between states and tops by a mean 0.02 eV (1% of their mean size) and at most 0.14 eV, in 122 cases, and in r²SCAN+rVV10 by a mean 0.02 eV (1% of their mean size) and at most 0.15 eV, in 122 cases. It didn't repeat the formation energies.", "On lattice sites, a larger slab moved those differences in rev-vdW-DF2 by a mean 0.11 eV (13% of their mean size) and at most 0.53 eV, in 18 cases, and the formation energies by a mean 0.09 eV (5% of their mean size) and at most 0.59 eV, in 20 cases.", "Between the atoms, a larger slab moved those differences in rev-vdW-DF2 by a mean 0.08 eV (4% of their mean size) and at most 0.37 eV, in 9 cases, and the formation energies by a mean 0.05 eV (4% of their mean size) and at most 0.20 eV, in 9 cases.", "With three times the starts, on the same potential, 1 of 119 states and 1 of 15 tops were new or over 0.05 eV lower."], "states": {"on the face": {"formation_energy_eV": {"from": "BH3 less 3/2 H2, in the gas", "rev-vdW-DF2": -0.82, "RPBE": -0.56, "BEEF-vdW": -0.64, "r²SCAN+rVV10": -0.8, "range": "0.26 eV, 37% of their mean size", "signs": "agree"}, "in_rev-vdW-DF2": {"depth_Å": -0.0, "height_over_the_clean_face's_outermost_atoms_Å": -0.61, "nearest_neighbours_Å": {"Si": [2.03, 2.03, 2.06, 2.13]}, "bader_charge_e": -1.55, "largest_move_of_a_film_atom_Å": 0.45, "strain_energy_of_the_film_without_its_guests_on_the_structures_mesh_eV": 0.9, "wavenumbers_cm-1": "314 485 591", "it_and_its_neighbours_Å": "B 0.00 0.00 -0.61; Si -1.68 1.12 -0.52; Si 1.70 1.11 -0.56; Si 0.69 -1.69 0.34; Si -0.64 -0.92 -2.42"}}, "shallow": {"formation_energy_eV": {"from": "BH3 less 3/2 H2, in the gas", "rev-vdW-DF2": -1.11, "RPBE": -0.88, "BEEF-vdW": -0.98, "r²SCAN+rVV10": -1.15, "range": "0.27 eV, 26% of their mean size", "signs": "agree"}, "energy_over_that_on_the_face_eV": {"rev-vdW-DF2": -0.29, "RPBE": -0.32, "BEEF-vdW": -0.34, "r²SCAN+rVV10": -0.35, "range": "0.06 eV, 18% of their mean size", "signs": "agree"}, "in_rev-vdW-DF2": {"depth_Å": 0.68, "height_over_the_clean_face's_outermost_atoms_Å": -1.01, "nearest_neighbours_Å": {"Si": [2.07, 2.07, 2.1, 2.22], "Ti": [2.4, 2.41, 2.45]}, "bader_charge_e": -1.57, "largest_move_of_a_film_atom_Å": 0.92, "strain_energy_of_the_film_without_its_guests_on_the_structures_mesh_eV": 0.79, "wavenumbers_cm-1": "394 494 504", "it_and_its_neighbours_Å": "B 0.00 0.00 -1.01; Si -1.15 0.77 0.53; Si 1.01 1.05 -2.48; Si 0.93 -1.80 -0.44; Si -0.45 -1.12 -2.87; Ti -1.79 0.97 -2.26; Ti 2.24 0.30 -0.15; Ti -1.77 -1.66 -0.60"}}, "deep": {"formation_energy_eV": {"from": "BH3 less 3/2 H2, in the gas", "rev-vdW-DF2": -0.53, "RPBE": -0.28, "BEEF-vdW": -0.35, "r²SCAN+rVV10": -0.5, "range": "0.25 eV, 60% of their mean size", "signs": "agree"}, "energy_over_that_on_the_face_eV": {"rev-vdW-DF2": 0.29, "RPBE": 0.28, "BEEF-vdW": 0.29, "r²SCAN+rVV10": 0.31, "range": "0.03 eV, 10% of their mean size", "signs": "agree"}, "in_rev-vdW-DF2": {"depth_Å": 2.38, "height_over_the_clean_face's_outermost_atoms_Å": -3.14, "nearest_neighbours_Å": {"Si": [2.0, 2.01, 2.03, 2.05], "Ti": [2.43]}, "bader_charge_e": -1.94, "largest_move_of_a_film_atom_Å": 0.32, "strain_energy_of_the_film_without_its_guests_on_the_structures_mesh_eV": 1.08, "wavenumbers_cm-1": "475 525 641", "it_and_its_neighbours_Å": "B 0.00 0.00 -3.14; Si 1.65 1.04 -2.71; Si -1.64 1.11 -2.82; Si -0.69 -0.93 -4.80; Si 0.67 -1.68 -2.17; Ti 0.00 0.27 -0.73"}}}, "barriers": {"rates": "By transition-state theory for one atom, at kT/h over the highest in free energy of the top and the two states, with no tunnelling or count of equivalent paths. Only that atom vibrates, harmonically and as in rev-vdW-DF2, with modes under 50 cm⁻¹ raised to that. At a top it has the two modes across its own motion.", "°C": [200, 300, 400], "from the face to the shallow state": {"route": "PET-MAD's route has 3 saddles, of which DFT tried the highest 3. DFT tried the tops of 2 routes.", "inward": {"no_single_barrier_or_rate": "In rev-vdW-DF2 on the structures' mesh, the route passes a minimum 0.13 eV under this state, at a depth of 1.3 Å, from which it has to climb 0.50 eV. That minimum would hold the atom, and the top's height wouldn't give the time that this way takes.", "top_over_this_state_eV": {"rev-vdW-DF2": 0.4, "RPBE": 0.42, "BEEF-vdW": 0.44, "r²SCAN+rVV10": 0.49, "range": "0.09 eV, 21% of their mean size"}}, "outward": {"barrier_eV": {"rev-vdW-DF2": 0.7, "RPBE": 0.73, "BEEF-vdW": 0.78, "r²SCAN+rVV10": 0.84, "range": "0.14 eV, 18% of their mean size"}, "rev-vdW-DF2_zero_point_change_to_the_top_eV": -0.02, "rev-vdW-DF2_prefactor_at_300_°C_per_s": "7.5e+12", "log10_rate_constant_per_s": {"rev-vdW-DF2": [5.7, 6.9, 7.9], "RPBE": [5.3, 6.6, 7.6], "BEEF-vdW": [4.8, 6.2, 7.2], "r²SCAN+rVV10": [4.1, 5.7, 6.8], "range": [1.6, 1.2, 1.1]}}, "top_in_rev-vdW-DF2": {"depth_Å": 1.35, "height_over_the_clean_face's_outermost_atoms_Å": -1.23, "nearest_neighbours_Å": {"Si": [2.02, 2.06, 2.21, 2.24], "Ti": [2.31, 2.38]}, "bader_charge_e": -1.51, "largest_move_of_a_film_atom_Å": 1.27, "strain_energy_of_the_film_without_its_guests_on_the_structures_mesh_eV": 0.98, "wavenumbers_cm-1": "412 623", "it_and_its_neighbours_Å": "B 0.00 0.00 -1.23; Si -1.09 -0.33 -2.91; Si 0.16 -0.78 0.66; Si 0.32 1.89 -2.34; Si -1.09 1.30 0.23; Ti 1.64 1.15 -0.08; Ti 1.74 -0.22 -2.84"}, "minima_on_its_two_sides_in_rev-vdW-DF2": {"outer": {"is": "with one of the film's atoms moved by over 1.5 Å", "depth_Å": 1.25, "eV_against_the_top_on_the_structures_mesh": -0.5}, "inner": {"is": "shallow", "depth_Å": 0.65, "eV_against_the_top_on_the_structures_mesh": -0.67}}}, "from the shallow state to the deep state": {"route": "PET-MAD's route has 3 saddles, of which DFT tried the highest 2. DFT tried the tops of 2 routes.", "inward": {"barrier_eV": {"rev-vdW-DF2": 1.2, "RPBE": 1.17, "BEEF-vdW": 1.23, "r²SCAN+rVV10": 1.25, "range": "0.08 eV, 7% of their mean size"}, "rev-vdW-DF2_zero_point_change_to_the_top_eV": -0.02, "rev-vdW-DF2_prefactor_at_300_°C_per_s": "7.2e+12", "log10_rate_constant_per_s": {"rev-vdW-DF2": [0.3, 2.5, 4.1], "RPBE": [0.6, 2.8, 4.3], "BEEF-vdW": [0.0, 2.3, 3.9], "r²SCAN+rVV10": [-0.2, 2.1, 3.7], "range": [0.8, 0.7, 0.6]}}, "outward": {"barrier_eV": {"rev-vdW-DF2": 0.62, "RPBE": 0.57, "BEEF-vdW": 0.6, "r²SCAN+rVV10": 0.59, "range": "0.05 eV, 8% of their mean size"}, "rev-vdW-DF2_zero_point_change_to_the_top_eV": -0.04, "rev-vdW-DF2_prefactor_at_300_°C_per_s": "9.2e+12", "log10_rate_constant_per_s": {"rev-vdW-DF2": [6.7, 7.9, 8.7], "RPBE": [7.3, 8.3, 9.0], "BEEF-vdW": [7.0, 8.0, 8.8], "r²SCAN+rVV10": [7.0, 8.1, 8.9], "range": [0.6, 0.4, 0.3]}}, "top_in_rev-vdW-DF2": {"depth_Å": 2.2, "height_over_the_clean_face's_outermost_atoms_Å": -2.83, "nearest_neighbours_Å": {"Si": [2.05, 2.06, 2.09, 2.39], "Ti": [2.37, 2.47, 2.48]}, "bader_charge_e": -1.37, "largest_move_of_a_film_atom_Å": 1.27, "strain_energy_of_the_film_without_its_guests_on_the_structures_mesh_eV": 1.48, "wavenumbers_cm-1": "492 551", "it_and_its_neighbours_Å": "B 0.00 0.00 -2.83; Si -0.92 -0.17 -4.65; Si 1.23 1.65 -2.76; Si -0.03 -1.50 -1.38; Ti -0.23 1.00 -0.70; Si -1.66 1.71 -2.89; Ti 1.77 -0.10 -4.55; Ti -2.32 -0.70 -2.31"}, "minima_on_its_two_sides_in_rev-vdW-DF2": {"outer": {"is": "with one of the film's atoms moved by over 1.5 Å", "depth_Å": 2.15, "eV_against_the_top_on_the_structures_mesh": -0.06}, "inner": {"is": "deep", "depth_Å": 2.38, "eV_against_the_top_on_the_structures_mesh": -0.6}}}}, "doubts": ["Some of these results are doubtful; see the notes after them."], "notes_on_the_results": {"doubts": ["The top before the shallow state has a minimum on its outer side that lies 0.13 eV under that side's state, so the barrier from there is that much higher."]}, "run_times": ["rev-vdW-DF2 single points on a crystal at several volumes in VASP (6 atoms): 784 s on 16 vCPUs (AMD EPYC).", "RPBE single points on a crystal at several volumes in VASP (6 atoms): 281 s on 16 vCPUs (AMD EPYC).", "BEEF-vdW single points on a crystal at several volumes in VASP (6 atoms): 917 s on 16 vCPUs (AMD EPYC).", "r²SCAN+rVV10 single points on a crystal at several volumes in VASP (6 atoms): 1,004 s on 16 vCPUs (AMD EPYC).", "a search with the learned potential PET-MAD, 6 runs (60 to 61 atoms): 19 to 2,089 s each on 16 vCPUs (AMD EPYC, Intel Xeon).", "rev-vdW-DF2 relaxation of a slab in VASP, with the learned potential PET-MAD choosing the steps, 17 runs (60 to 61 atoms): 399 to 1,955 s each on 16 vCPUs (AMD EPYC, Intel Xeon).", "rev-vdW-DF2 single point on a slab in VASP, with Bader's charges by critic2, 8 runs (60 to 61 atoms): 597 to 1,872 s each on 16 vCPUs (AMD EPYC, Intel Xeon).", "RPBE, BEEF-vdW and r²SCAN+rVV10 single points on a slab in VASP, 6 runs (60 to 61 atoms): 2,307 to 4,783 s each on 16 vCPUs (AMD EPYC).", "rev-vdW-DF2 test for spin in VASP (60 atoms): 1,679 s on 16 vCPUs (Intel Xeon).", "rev-vdW-DF2 test for spin, force constants of a guest, and single point without it in VASP, 5 runs (61 atoms): 1,798 to 3,535 s each on 16 vCPUs (AMD EPYC, Intel Xeon).", "rev-vdW-DF2 search for a saddle in VASP, with the learned potential PET-MAD choosing the steps, 7 runs (61 atoms): 767 to 1,901 s each on 16 vCPUs (AMD EPYC, Intel Xeon).", "rev-vdW-DF2 relaxations from a saddle's two sides in VASP, with the learned potential PET-MAD choosing the steps, 2 runs (61 atoms): 2,488 to 2,764 s each on 16 vCPUs (AMD EPYC, Intel Xeon).", "rev-vdW-DF2 band between two minima in VASP, with the learned potential PET-MAD choosing the steps, 2 runs (61 atoms): 4,886 to 6,049 s each on 32 vCPUs (AMD EPYC, Intel Xeon).", "rev-vdW-DF2 relaxation of a molecule, and its single points in four functionals, in VASP, 2 runs (2 to 4 atoms): 132 to 462 s each on 16 vCPUs (AMD EPYC)."]}